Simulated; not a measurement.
{"formula": "Sr6Ga2Sn", "space_group": "Immm", "property": "electric field gradients and quadrupole couplings", "method": {"name": "r²SCAN", "program": "dft", "known_error": "In our tests on 74 crystals, none a known magnet or with a U, 83 quadrupole couplings lay typically 10% from the measured ones, but small ones can be far off, and in four salts with nearly degenerate d orbitals Fe's Mössbauer splittings were mostly 1.6 to 3 times too large."}, "notes": ["The gradients are for atoms at rest. Vzz is the tensor's principal value of largest size. A coupling is the size of eQVzz/h, for the isotope's tabulated quadrupole moment Q (Stone, IAEA, INDC(NDS)-0833, 2021). A site's number counts its element's sites in the structure's order.", "Spin–orbit coupling is left out, which can move the gradients at and beside Sn. In our tests it moved some heavy elements' by next to nothing, and Bi's in Bi₂Se₃ by over half.", "The gradients are those of the magnetic state, whose order, uneven filling of the orbitals or slight distortion can give a site a gradient or an asymmetry that the structure's symmetry forbids. Where it makes a site's atoms differ, the largest is given. An NQR line leaves out the hyperfine field of that order, which would split it."], "caution": "Some of these results are doubtful; see the notes after them.", "structure": {"cell": {"a": 10.593, "b": 11.055, "c": 11.638}, "sites": [["Sr", "8l", 0, 0.3092, 0.2462], ["Sr", "8m", 0.1846, 0, 0.1629], ["Sr", "8n", 0.2729, 0.3214, 0], ["Ga", "4g", 0, 0.1708, 0], ["Ga", "4i", 0, 0, 0.3928], ["Sn", "2b", 0, 0.5, 0.5], ["Sn", "2d", 0.5, 0, 0.5]], "relaxed_in": "r²SCAN", "starting_structure": "a calculated one from the Alexandria database"}, "values": {"sites": {"Sr1": {"Vzz_1e21_V_per_m2": -6.33, "asymmetry": 0.98, "isotope": "87Sr", "quadrupole_coupling_size_MHz": 46.6, "highest_NQR_line_MHz": 7.13}, "Sr2": {"Vzz_1e21_V_per_m2": 2.17, "asymmetry": 0.04, "isotope": "87Sr", "quadrupole_coupling_size_MHz": 16.0, "highest_NQR_line_MHz": 2.67}, "Sr3": {"Vzz_1e21_V_per_m2": -8.57, "asymmetry": 0.24, "isotope": "87Sr", "quadrupole_coupling_size_MHz": 63.2, "highest_NQR_line_MHz": 10.5}, "Ga1": {"Vzz_1e21_V_per_m2": 9.91, "asymmetry": 0.29, "Vzz_axis": "along b", "isotope": "69Ga", "quadrupole_coupling_size_MHz": 41.0, "highest_NQR_line_MHz": 20.8}, "Ga2": {"Vzz_1e21_V_per_m2": -7.66, "asymmetry": 0.29, "Vzz_axis": "along c (towards a neighbouring Ga)", "isotope": "69Ga", "quadrupole_coupling_size_MHz": 31.7, "highest_NQR_line_MHz": 16.0}, "Sn1": {"Vzz_1e21_V_per_m2": -6.11, "asymmetry": 0.38}, "Sn2": {"Vzz_1e21_V_per_m2": 12.4, "asymmetry": 0.55}}}, "ground_state": {"method": "r²SCAN", "program": "dft", "energy_above_hull_meV_per_atom": null, "magnetic_order": "antiferromagnetic", "kind_of_order_is_decided_in_this_method": false}, "notes_on_the_results": {"notes": ["At Ga1, a coarser mesh of k-points changes the gradient by 10%.", "By Löwdin's projections, Ga1's p orbital along the axis of Vzz holds 0.64 electrons, and the two across it 0.93 each on average; Ga2's p orbital along the axis of Vzz holds 0.86 electrons, and the two across it 0.83 each on average. These counts move charge from anions to cations, so they compare only between sites with like neighbours, and to about 0.03 electron. In our tests such counts followed large changes of a gradient, but not always those of about 10%.", "At Sr1, Sr2, Sr3, Sn1 and Sn2, a coarser mesh of k-points may change the gradient by up to a quarter, or by 0.04 × 10²¹ V/m² where it is small.", "Where the asymmetry is near 1, Vzz's sign and axis say little.", "The remaining notes are on the crystal's structure and ground state.", "The magnetic order is undecided, since the lowest states are too close to rank with confidence. Each spin is spread over several atoms or lies between them. The spin density's absolute value adds up to 1.48 μB per formula unit, and the moments within atomic spheres, without their signs, to 0.04. The state that counts as parallel spins has a net moment of 0.50 μB per formula unit, though part of that state's own spin density is opposed, so that its absolute value adds up to 2.06. DFT often gives a metal weak moments that the real one lacks, so this one's may not be real.", "A further run with spin–orbit coupling ended with markedly other moments than the ground state's, which may or may not be the coupling's doing."]}, "run_times": {"this_property": ["r²SCAN single point with electric field gradients, 2 runs (18 atoms, spin-polarised): 14 min (5×5×5 k-mesh) and 14 min (288 k-points) on 16 vCPUs (Intel Xeon).", "r²SCAN single point with electric field gradients (18 atoms, 288 k-points, spin-polarised): 16 min on 32 vCPUs (Intel Xeon).", "r²SCAN single point with electric field gradients (18 atoms, 5×5×5 k-mesh, spin-polarised): 11 min on 4 vCPUs (Intel Xeon).", "r²SCAN single point (18 atoms, 5×5×5 k-mesh, spin-polarised): 9.7 min on 4 vCPUs (Intel Xeon).", "r²SCAN single point (18 atoms, 5×5×5 k-mesh, spin-polarised): 13 min on 16 vCPUs (Intel Xeon).", "Together these used 21 vCPU-hours."]}}